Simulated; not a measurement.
{"formula": "VAgAu6", "space_group": "P4/mmm", "property": "Bader charges", "method": {"name": "r²SCAN, with Bader's analysis of the density", "program": "our DFT code", "known_error": "In our tests on over 100 crystals, our DFT code's and VASP's mean charges of an element differed by 0.01 e in the median, and by about 0.3 e at most, in perchlorates, where our DFT code's match a calculation with all the electrons."}, "notes": ["Sites are numbered by element in the order of the structure's list, and are given only where an element's atoms differ by 0.05 e or more.", "A Bader charge is not an oxidation state: in a salt it's usually smaller, and in an alloy it also counts how the atoms share the space.", "Our own script averages the atoms' charges, and gives any maximum of the density on a bond between two like atoms of a non-metal or metalloid to those atoms.", "Electrons between the atoms, as in an electride, count as an atom's unless the density has a maximum there.", "The values leave out spin–orbit coupling.", "The remaining notes are on the crystal's structure and ground state.", "r²SCAN can give a metal moments that are too large, or that the real one lacks, and can choose the wrong order."], "structure": {"cell": {"a": 4.099, "c": 8.218}, "sites": [["V", "1a", 0, 0, 0], ["Ag", "1b", 0, 0, 0.5], ["Au", "1c", 0.5, 0.5, 0], ["Au", "1d", 0.5, 0.5, 0.5], ["Au", "4i", 0, 0.5, 0.2446]], "relaxed_in": "r²SCAN", "starting_structure": "a calculated one from the Alexandria database"}, "values": {"mean_charges_e": {"V": 1.24, "Ag": 0.27, "Au": -0.25}, "charges_of_unlike_sites_e": {"Au1": -0.35, "Au2": -0.13, "Au3": -0.26}, "mean_basin_volumes_Å3": {"V": 10.9, "Ag": 15.4, "Au": 18.6}}, "ground_state": {"method": "r²SCAN", "program": "our DFT code", "energy_above_hull_meV_per_atom": 54, "magnetic_order": "antiferromagnetic"}, "run_times": {"this_property": ["Our DFT code, r²SCAN single point with Bader charges (16 atoms, 392 k-points, spin-polarised): 8.6 min on 16 vCPUs (AMD EPYC)."]}}